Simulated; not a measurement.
{"step": "W(CH3)6* → W(CH3)5* + CH3*", "covered_by": "I*, 6 in the cell, or 4.8 a nm²", "face": "tetragonal WSi₂(112)", "about": "Part of a network of reactions for the thermal atomic layer deposition of WSi2 on itself. The slab was cut from the crystal at rev-vdW-DF2's lattice (a = 3.226, c = 7.858 Å), and is 8.4 Å thick, with its lowest 57% of atoms held and Si outermost. In rev-vdW-DF2 it had the lowest surface energy of 19 endings of 9 low-index faces that aren't polar, each in its smallest cell, at chemical potentials midway between those of the film's equilibria with its two neighbouring solids. In rev-vdW-DF2's tests of this slab with Cl, CO and an adatom, a finer k-mesh than the energies' moved an energy of adsorption by up to 0.005 eV (0.3%), a wider cell (where the site was the same) by 0.04 eV (2.4%), and more held layers by 0.09 eV (5.5%), where the percentages are of those energies' mean size. Its outer atoms shift off their symmetric places, in patterns that lie within 0.02 eV a cell of one another. The film is taken to be this form of the crystal, though it may grow in another, or be amorphous.", "method": "Plane-wave PAW DFT in our DFT code. rev-vdW-DF2 made the structures and vibrations, from starts that learned potentials proposed, and r²SCAN+rVV10, optB88-vdW and RPBE are single points on those structures. optB88-vdW is close kin to rev-vdW-DF2, so their agreement shows little. RPBE has no dispersion, so it binds large fragments too weakly, to the slab and to each other. A star marks what is adsorbed. Energies are electronic, with no zero-point energy unless they say so. PET-MAD ran with D3 dispersion. The slab is W24Si60, with its lowest 48 atoms held, in a cell of 1.24 nm² by 30 Å, with a dipole correction. Its k-mesh is 2×2 shifted for structures and 3×3 for energies, which are extrapolated from a Gaussian smearing of 0.2 eV. Each energy had a search for lower electronic states. rev-vdW-DF2's also tested for a magnet, and the other methods have spin only where it found one. In a bond or a structure the slab's atoms are marked (s) and the layer's (l), and z is from the slab's highest atom under the layer alone. Atoms count as bonded within 1.22 times the sum of their covalent radii plus 0.1 Å, and hollows of different stacking aren't told apart. Wavenumbers are with the slab held still, so by the reduced mass the stretch of a bond to one of its atoms is too low, by up to about half where that atom is much the lighter. The layer is held still too, so the stretch of a heavy atom's bond to one of its light atoms can be several times too low. The layer's copies are spectators, and whatever the equation names is added to them. Every structure has that same count, which stay whole on the slab but are arranged anew, and its energy is taken against the layer alone, as its own search arranged it, which needn't be the lowest way. What is added can squeeze the spectators into the rest of a small cell, which can cost more than on a wide face at this coverage. Only a metal atom that is added, bare or in a complex, may bond to spectators, and not if one of its ligands is their like. Any other bond to one counts as another species, and so as another step. Whether such a layer would form, or last at a process's temperature, isn't tested here. Each reactant and product is at its lowest found, in a cell of its own with the whole layer. But W(CH3)6* was sought by landing the free molecule, so a lower form may lie behind a barrier. A path may pass through such a form, and the values still count from the given one.", "the_layer_alone_in_rev-vdW-DF2": {"copies_by_their_bonds": {"I to 1 Si": 6}}, "search": "The learned potential PET-MAD began 18 scans and 40 guesses with the bonds half made, tried tops in 64 further arrangements of the spectators, and refined the lowest. DFT tried 3 of its lowest paths, and a lower one may exist. Moves between sites, of the spectators too, are taken to be faster than the step.", "known_errors": ["Against 15 barriers of small molecules on Ru, Rh, Ir and NiAl, derived from measurements (three are those of functionals that match molecular beams, one of them RPBE), the mean absolute error was 0.41 eV (46% of the mean size) in rev-vdW-DF2, 0.50 (55%) in r²SCAN+rVV10, 0.35 (39%) in optB88-vdW and 0.16 (18%) in RPBE. On average rev-vdW-DF2 put the 7 from the gas 0.56 eV (77%) too low, the 5 splittings on the surface 0.29 eV (31%) too low and the 3 recombinations 0.28 eV (22%) too high. In rev-vdW-DF2, 29 differences between them of over 0.2 eV (0.87 on average) were 58% off, and 86% had the right sign. So rev-vdW-DF2 missed our pass mark (0.2 eV and 25%, with differences under 50% off and 85% right in sign). RPBE met it. Trends between faces are barely tested. No measured case had a halogen, a precursor or a large ligand, or was on Mo or a silicide.", "In all 26 whole reactions that were checked against tabulated enthalpies (of metal halides, carbonyls and RuO₄), all four methods put the way from the gaseous precursor to the film too far uphill, by a mean 1.6 to 1.9 eV a molecule (47% to 57% of the mean size). Their spread doesn't show this error, and how it's shared among the steps is unknown.", "That check is of clean faces. Among spectators only two values were checked, water's binding among O on Ru and CO's barrier to burning among O on Rh (with 0.44 of a layer, against the measured 0.5), and the mean absolute error was 0.18 eV (20% of the mean size) in rev-vdW-DF2, 0.33 (37%) in r²SCAN+rVV10, 0.18 (21%) in optB88-vdW and 0.27 (30%) in RPBE. These are too few for a pass.", "A lower arrangement may exist. A fragment that is no step's reactant has seldom had such a start.", "Of 161 random states and tops on covered faces, a search twice as long from another seed found one lower by over 0.1 eV for 29 (18%), by 1.12 eV at most, and only a higher one for 25. It found one for 1 of the 2 that had none.", "In 14 random cases with no spin in the narrower cells, VASP's r²SCAN+rVV10 gave the saddles' heights over their two ends within 0.008 eV of this program's on average (1.0% of their mean size), and 0.04 eV at worst."], "outcome": "On the lowest proposed path DFT couldn't converge this step's saddle, so the barrier is only an estimate, which may be too high or too low. The top is no stationary point: DFT relaxed it with its reacting coordinates held where PET-MAD's path was highest, and with springs on any other bond within the adsorbate that was about to part. Its distances from the slab were held too, as a first relaxation slid away from that point or was otherwise unsound. ", "top_above_the_reactants_eV": {"clean": {"rev-vdW-DF2": 0.11, "r²SCAN+rVV10": 0.05, "optB88-vdW": 0.17, "RPBE": 0.04}}, "top_above_the_free_molecule_eV": {"clean": {"rev-vdW-DF2": -0.48, "r²SCAN+rVV10": -0.55, "optB88-vdW": -0.56, "RPBE": 0.41}}, "in_rev-vdW-DF2": {"apart": {"W(CH3)6*": "it lies clear of the slab"}, "at_the_top": {"bonds_to_the_slab_Å": "none, and the nearest contact is 2.63 Å", "own_bonds_Å": {"W1–C2": 2.13, "W1–C6": 2.12, "W1–C10": 2.2, "W1–C14": 2.11, "W1–C18": 2.19, "W1–C22": 2.19}, "bader_charge_e": -0.04, "bader_charges_e": {"W1": 2.02, "C2": -0.38, "C6": -0.4, "C10": -0.28, "C14": -0.37, "C18": -0.28, "C22": -0.3}, "work_function_eV": {"the_layer_alone": 5.3, "with_it": 4.97}, "wavenumbers_cm-1": "20 24 34 41 54 80 91 118 155 162 198 208 214 221 243 257 285 292 350 356 378 432 437 480 486 492 549 570 593 599 619 643 649 714 725 727 772 787 791 1121 1146 1155 1168 1169 1199 1339 1347 1359 1362 1368 1373 1376 1387 1393 1406 1417 1429 2851 2879 2898 2902 2910 2917 2954 2966 2971 2983 2986 2990 2996 3014 3020 3026 3032 3033", "to_the_nearest_spectators_Å": ["H9–I(l) 3.01", "H24–I(l) 3.22", "H7–I(l) 3.25"], "structure_Å": "W1 0.00 0.00 4.59; C2 0.89 1.79 5.30; H3 0.05 2.50 5.43; H4 1.46 1.74 6.24; H5 1.55 2.20 4.52; C6 -1.15 0.99 3.11; H7 -0.58 1.39 2.26; H8 -1.60 1.86 3.63; H9 -1.97 0.35 2.74; C10 2.08 -0.57 5.03; H11 2.79 0.18 4.66; H12 2.40 -1.57 4.71; H13 2.10 -0.54 6.14; C14 -1.67 0.06 5.88; H15 -1.42 -0.20 6.92; H16 -2.51 -0.57 5.56; H17 -2.00 1.12 5.86; C18 -0.17 -2.07 5.28; H19 0.59 -2.77 4.91; H20 -0.18 -2.09 6.38; H21 -1.16 -2.40 4.92; C22 0.54 -1.10 2.78; H23 1.17 -2.00 2.89; H24 1.11 -0.33 2.22; H25 -0.38 -1.36 2.22; I(l) -3.37 -2.30 2.49; I(l) 4.15 -1.16 1.55; I(l) 0.11 4.56 2.51"}}, "notes": ["In RPBE the reactant lies above the free molecule at this structure, so barriers and rates from that state mean little there."], "notes_on_the_results": {"doubts": ["The top, with the layer, moves an atom of the slab by about 0.87 Å, so it doesn't simply lie on the face as that was cut."]}, "run_times": ["a search for a fragment's layers with the learned potential PET-MAD (102 atoms): 2,948 s on 16 vCPUs (AMD EPYC).", "anneals by molecular dynamics, and relaxations with a learned potential, and not DFT (90 atoms): 122 s on one shared H100.", "relaxations with a learned potential, and not DFT (90 atoms): 1 s on one shared H100.", "rev-vdW-DF2 relaxation of a slab in our DFT code, 4 runs (90 atoms): 81 to 126 s each on 16 vCPUs (AMD EPYC).", "rev-vdW-DF2 single point on a slab in our DFT code, with a search for lower electronic states, 4 runs (90 to 115 atoms): 22 to 478 s each on 16 vCPUs (AMD EPYC, Intel Xeon).", "a search for a fragment's poses with the learned potential PET-MAD (109 atoms): 964 s on 16 vCPUs (AMD EPYC).", "a search for a step's saddles with the learned potential PET-MAD, 2 runs (109 to 115 atoms): 1,979 to 3,689 s each on 16 vCPUs (AMD EPYC, Intel Xeon).", "a search for a fragment's poses among spectators with the learned potential PET-MAD (115 atoms): 530 s on 16 vCPUs (Intel Xeon).", "rev-vdW-DF2 search for a saddle and its ends in our DFT code, with the learned potential PET-MAD choosing the steps, 2 runs (115 atoms): 2,697 to 2,967 s each on 16 vCPUs (AMD EPYC, Intel Xeon).", "r²SCAN+rVV10 single point on a slab in our DFT code, with a search for lower electronic states, 2 runs (90 to 115 atoms): 190 to 266 s each on 16 vCPUs (AMD EPYC, Intel Xeon).", "optB88-vdW single point on a slab in our DFT code, with a search for lower electronic states, 2 runs (90 to 115 atoms): 42 to 63 s each on 16 vCPUs (AMD EPYC).", "RPBE single point on a slab in our DFT code, with a search for lower electronic states, 2 runs (90 to 115 atoms): 46 to 119 s each on 16 vCPUs (AMD EPYC, Intel Xeon).", "rev-vdW-DF2 relaxation of a held top in our DFT code, with the learned potential PET-MAD choosing the steps (115 atoms): 127 s on 16 vCPUs (AMD EPYC).", "rev-vdW-DF2 force constants of an adsorbate by finite differences in our DFT code, 5 runs (115 atoms): 769 to 1,408 s each on 16 vCPUs (Intel Xeon)."]}